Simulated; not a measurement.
{"formula": "Fe5Rh", "space_group": "P4/mmm", "property": "electric field gradients and quadrupole couplings", "method": {"name": "r²SCAN", "program": "dft", "known_error": "In our tests on 74 crystals, none a known magnet or with a U, 83 quadrupole couplings lay typically 10% from the measured ones, but small ones can be far off, and in four salts with nearly degenerate d orbitals Fe's Mössbauer splittings were mostly 1.6 to 3 times too large."}, "notes": ["The gradients are for atoms at rest. Vzz is the tensor's principal value of largest size. A site's number counts its element's sites in the structure's order.", "The gradients are those of the magnetic state, whose order, uneven filling of the orbitals or slight distortion can give a site a gradient or an asymmetry that the structure's symmetry forbids. Where it makes a site's atoms differ, the largest is given.", "The remaining notes are on the crystal's structure and ground state.", "r²SCAN can give a metal moments that are too large, or that the real one lacks, and can choose the wrong order."], "caution": "Some of these results are doubtful; see the notes after them.", "values": {"sites": {"Fe1": {"Vzz_1e21_V_per_m2": 0.57, "asymmetry": 0.0, "Vzz_axis": "along c"}, "Fe2": {"Vzz_1e21_V_per_m2": -0.53, "asymmetry": 0.0, "Vzz_axis": "along c"}, "Fe3": {"Vzz_1e21_V_per_m2": 0.45, "asymmetry": 0.0, "Vzz_axis": "along c"}, "Rh": {"Vzz_1e21_V_per_m2": 0.95, "asymmetry": 0.0}}}, "structure": {"cell": {"a": 2.906, "c": 8.733}, "sites": [["Fe", "1a", 0, 0, 0], ["Fe", "2g", 0, 0, 0.3241], ["Fe", "2h", 0.5, 0.5, 0.1608], ["Rh", "1d", 0.5, 0.5, 0.5]], "relaxed_in": "r²SCAN", "starting_structure": "a calculated one from the Alexandria database"}, "ground_state": {"method": "r²SCAN", "program": "dft", "energy_above_hull_meV_per_atom": 0, "magnetic_order": "ferromagnetic"}, "notes_on_the_results": {"notes": ["At Fe3, a coarser mesh of k-points changes the gradient by 6%.", "By Löwdin's projections, Fe1's d orbitals hold 6.76 electrons, and dxy + dx²−y² − (dxz + dyz)/2 − dz² is +0.03, with z along the axis of Vzz; Fe2's d orbitals hold 6.59 electrons, and dxy + dx²−y² − (dxz + dyz)/2 − dz² is −0.02, with z along the axis of Vzz; Fe3's d orbitals hold 6.78 electrons, and dxy + dx²−y² − (dxz + dyz)/2 − dz² is +0.02, with z along the axis of Vzz. These counts move charge from anions to cations, so they compare only between sites with like neighbours, and to about 0.03 electron. A positive imbalance makes Vzz more positive, but uneven p orbitals, which aren't counted, often outweigh it.", "At Rh, a coarser mesh of k-points may change the gradient by up to a quarter, or by 0.04 × 10²¹ V/m² where it is small.", "The remaining notes are on the crystal's structure and ground state.", "The ground state leaves out spin–orbit coupling, which is strong on Rh, and can change or remove the moments, and with them the order and any gap."]}, "run_times": {"this_property": ["r²SCAN single point with electric field gradients, 2 runs (6 atoms, spin-polarised): 25 s (2,420 k-points) and 44 s (5,292 k-points) on 16 vCPUs (AMD EPYC).", "r²SCAN single point (6 atoms, 1,152 k-points, spin-polarised): 42 s on 4 vCPUs (AMD EPYC).", "Together these used 21 vCPU-minutes."]}}